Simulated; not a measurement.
{"formula": "CaCrTi(PO4)3", "space_group": "R3c", "property": "lattice thermal conductivity", "of": {"temperature_K": 600}, "method": {"name": "the phonons' Boltzmann equation with three-phonon, four-phonon and isotope scattering but none by spins, and wave-like tunnelling between branches, on forces from r²SCAN+U", "program": "The DFT code, phono3py 4.13 and FourPhonon 1.3, with our own scripts for the force constants", "known_error": "In our tests near 300 K, some in PBEsol, crystals that were too anharmonic for this method or had imaginary modes came out at 0.3 to 4 times the measured value."}, "notes": ["The crystal is taken as perfectly ordered, and any mixing of its elements on one kind of site, as in a solid solution, would usually lower the conductivity, and greatly if their masses differ widely.", "The forces are those of the antiferromagnetic state that was calculated, at 0 K. Heat that the spins carry is left out, and so is their scattering of phonons. That scattering would lower the lattice's part, above all where the spins are disordered. In our test at 300 K, MnF₂, MnO and MnTe, and NiO and Fe₂O₃ with a U, came out at 0.7 to 1.4 times their measured conductivities, but Cr₂O₃ at 3.4 times.", "An element's sites are numbered in the order in which the structure lists them.", "Wavevectors q are in the reciprocal axes of the conventional cell.", "The remaining notes are on the crystal's structure and ground state.", "In our tests on oxides, the gap in r²SCAN with a U missed measured ones by 0.5 eV on average, and was about as often too wide as too narrow.", "r²SCAN+U can choose the wrong magnetic order, or give one to a crystal that really has none."], "caution": "Some of these results are doubtful; see the notes after them.", "values": {"conductivity_W_per_m_K": null}, "structure": {"cell": {"a": 8.529, "c": 21.72}, "sites": [["Ca", "6a", 0, 0, 0.0003], ["Cr", "6a", 0, 0, 0.1437], ["Ti", "6a", 0, 0, 0.352], ["P", "18b", 0.0007, 0.2894, 0.2477], ["O", "18b", 0.017, 0.2014, 0.1898], ["O", "18b", 0.0289, 0.1894, 0.9145], ["O", "18b", 0.1523, 0.4719, 0.9733], ["O", "18b", 0.166, 0.4801, 0.2501]], "relaxed_in": "r²SCAN+U (U = 1 eV on Cr and 1.4 eV on Ti)", "starting_structure": "a calculated one from the Materials Project"}, "ground_state": {"method": "r²SCAN+U", "program": "dft", "energy_above_hull_meV_per_atom": 0, "magnetic_order": "antiferromagnetic"}, "notes_on_the_results": {"notes": ["The conductivity isn't settled, since at 600 K the calculated widths of its phonons are on average 8.5% of their frequencies, and we trust this perturbation theory only up to 8%. Without four-phonon scattering, whose calculated rates are unsure once they are so high, the mean width would be 4.7%. The fitted force constants give no imaginary phonon.", "The solution itself came to 1.58 W/(m K), as a mean over directions. That and the figures below may be far off, and count as no values. In our tests, crystals that were too anharmonic mostly came out at 0.4 to 0.9 times their measured conductivities, but CuI at 4 times. The force constants were fitted to the forces in 48 randomly displaced supercells, with Born charges found by perturbation theory with PBEsol+U, on the crystal as relaxed in that, with a U of 2.8 eV on Cr.", "By direction, the solution came to 1.63 W/(m K) in the plane of a and b, and 1.46 along c.", "The heat capacity is 2.82 MJ/(m³ K). In displacements as large as classical thermal motion's, the cubic forces are 19% of the harmonic ones. The strongest bonds set that figure, which says little of a loosely held atom. Over all the modes, most of which carry little heat, the phonons' widths are on average 8.5% of their frequencies, and would be 4.7% without four-phonon scattering. Four-phonon collisions make 39% of the scattering of those that carry the heat.", "Half of the heat is carried by phonons below 93 cm⁻¹, and nine tenths below 386, in a spectrum that reaches 1253 and whose widest gap runs from 696 to 935. Half is carried by free paths of over 1.1 nm, in modes that hold 1.6% of the heat capacity. Half is carried by phonons that are faster than 2.5 km/s, and half by those that live longer than 0.50 ps. These medians follow whichever modes still carry the heat, so more scattering can raise them.", "By frequency, in steps of 100 cm⁻¹ from zero, the shares of the heat are 51, 26, 9, 5, 4 and 2%, with 4% above 600. By branch, counted from the lowest at each wavevector, the first 6 carry 10, 25, 3, 9, 2 and 3%, and the other 102 together 49%.", "These are the 8 modes with the largest shares of the heat on this mesh of 225 wavevectors, each with its number of equivalent wavevectors, its frequency, speed and lifetime, and their joint share: branch 2 at q = (0, 1/5, 1/3), ×6, 45 cm⁻¹, 4.1 km/s, 5.1 ps, 7.1%; branch 2 at q = (1/5, 0, 0), ×6, 41 cm⁻¹, 4.2 km/s, 3.6 ps, 6.6%; branch 2 at q = (1/5, 0, 1/3), ×6, 47 cm⁻¹, 4.2 km/s, 4.1 ps, 6.3%; branch 1 at q = (1/5, 0, 0), ×6, 40 cm⁻¹, 4.3 km/s, 2.9 ps, 5.5%; branch 4 at q = (1/5, 0, 0), ×6, 74 cm⁻¹, 7.0 km/s, 0.90 ps, 4.6%; branch 4 at q = (0, 0, 1/3), ×2, 43 cm⁻¹, 8.2 km/s, 2.3 ps, 2.7%; branch 2 at q = (1/5, 0, 2/3), ×6, 58 cm⁻¹, 3.7 km/s, 2.2 ps, 1.9%; branch 1 at q = (0, 1/5, 1/3), ×6, 43 cm⁻¹, 3.6 km/s, 1.4 ps, 1.6%. The modes nearest Γ also stand for the longer waves that the mesh misses, so their shares, and those of the lowest frequencies, depend on the mesh. The four-phonon rates are sampled at random, so the lifetime and share of a mode that is scattered mostly that way can be far off.", "It would be 32% higher without four-phonon scattering, the same with one isotope of each element, and 1% higher by relaxation times. Tunnelling between modes gives 69% of it, or 1.1 W/(m K), which is left out of the shares of the heat above. Our own correction for the longest sound waves, which phono3py's mesh samples poorly, gives 4% of the conductivity. In grains of 100 nm, whose walls scatter every phonon, it is 1.54 W/(m K), or 97% as much. That includes 1.1 W/(m K) of tunnelling, which was calculated again with the walls' scattering added to the modes' widths. Of the heat in those grains, tunnelling aside, half is carried below 108 cm⁻¹ and nine tenths below 402, and the lowest three branches carry 35%. With tunnelling, the conductivity within such a grain is 1.59 W/(m K) along a, 1.59 along b and 1.45 along c. Tunnelling isn't calculated again for the mean values without four-phonon scattering and with one isotope of each element, but is held at 1.1 W/(m K).", "By the fitted force constants, the lowest optical mode at Γ is 31 cm⁻¹, moving the atoms mostly perpendicular to c, with 100% of its kinetic energy on O (38% on O4 and 31% on O2); and the lowest mode of the waves that double the cell, at q = (0, 1/2, 1), is 54 cm⁻¹, with 63% of its kinetic energy on O (32% on O1 and 19% on O3) and 24% on Ca. Under 40 cm⁻¹ the fit can be off by tens of cm⁻¹, and can hide a weak instability. A mode can be low because its atoms are heavy, so these shares needn't show which atom is held most loosely.", "At 600 K its phonons are strongly damped. Heat then also shifts their frequencies, which is left out, and can change the value by a third or more.", "A separate calculation of its harmonic spectrum, by frozen waves, found no imaginary mode at its own wavevectors."]}, "run_times": {"this_property": ["Drawing of randomly displaced supercells: 4 s on 4 vCPUs (AMD EPYC).", "r²SCAN+U single point, 8 runs (180 atoms, spin-polarised): from 4 s (2 k-points) to 5 s (4 k-points) on one H100 GPU, summing to 35 s.", "r²SCAN+U single point, 27 runs (spin-polarised): from 27 s (108 atoms, 4 k-points) to 2.5 min (180 atoms, 4 k-points) on 16 vCPUs, summing to 26 min.", "r²SCAN+U single point, 17 runs (spin-polarised): from 34 s (108 atoms, 2 k-points) to 4.7 min (180 atoms, 2 k-points) on 4 vCPUs, summing to 31 min.", "PBEsol+U single point (36 atoms, 3×3×3 k-mesh, spin-polarised): 14 s on 16 vCPUs (AMD EPYC).", "PBEsol+U single point (36 atoms, 108 k-points, spin-polarised): 81 s on 4 vCPUs (AMD EPYC 9R45).", "PBEsol+U relaxation (36 atoms, 3×3×3 k-mesh, spin-polarised, 6 steps): 28 s on 16 vCPUs (AMD EPYC).", "PBEsol+U single point with band energies (36 atoms, 108 k-points, bands at 44 k-points, spin-polarised): 6.0 min on 4 vCPUs (Intel Xeon Platinum 8259CL).", "PBEsol+U single point with band energies (36 atoms, 108 k-points, bands at 70 k-points, spin-polarised): 69 s on 16 vCPUs (Intel Xeon).", "PBEsol+U DFPT permittivity and Born charges with their ground state (36 atoms, 50 k-points, 72-point k-mesh for the field's response in a reduced basis, spin-polarised): 12 min on 16 vCPUs (AMD EPYC).", "phono3py and FourPhonon, phonon Boltzmann transport with three-phonon scattering and randomly sampled four-phonon processes, after a fit of force constants to given forces (36 atoms, 225 three-phonon q-points): 12 min on 16 vCPUs (AMD EPYC).", "Together these used 16 vCPU-hours and 35 s of an H100."]}}